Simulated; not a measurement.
{"formula": "TaOI2", "space_group": "C2/m", "property": "Raman spectrum", "method": {"name": "harmonic modes at Γ, from force constants by displacements in r²SCAN+rVV10, and Born charges and Raman tensors by perturbation theory in r²SCAN, with Placzek's formula for a powder's areas at 532 nm and 300 K, off resonance", "program": "The DFT code, with our own scripts for the modes, their symmetries and their areas", "known_error": "In our tests on 40 insulators, half of 110 measured Raman lines were met within 1.4%, and nine in ten within 7%; the line of largest area was the one that is measured strongest in 8 of 10 crystals (whose spectra we took from memory), and no efficiency was set against a measured one."}, "notes": ["Strongest means of largest area. Widths aren't calculated, and a narrow line may stand taller.", "Only a few kinds of bond are examined in naming a mode's motion, so it may also stretch others.", "The values leave out spin–orbit coupling.", "The remaining notes are on the crystal's structure and ground state.", "The gap of a halide in r²SCAN+rVV10 is typically 25 to 35% too narrow, by our tests."], "caution": "Some of these results are doubtful; see the notes after them.", "structure": {"cell": {"a": 15.443, "b": 3.864, "c": 7.461, "beta": 105.29}, "sites": [["Ta", "4i", 0.0004, 0, 0.2945], ["O", "4i", 0.5007, 0, 0.2874], ["I", "4i", 0.1263, 0, 0.0679], ["I", "4i", 0.1547, 0, 0.5863]], "relaxed_in": "r²SCAN+rVV10", "starting_structure": "a measured one from the Crystallography Open Database"}, "values": {"lines_allowed_by_symmetry": 12, "strongest_line_cm-1": 181, "strongest_line_percent_of_area": 30, "strongest_line_efficiency_1e-9_per_cm_per_sr": 1700, "total_efficiency_1e-9_per_cm_per_sr": 5800, "lines": [{"frequency_cm-1": 57, "symmetry": "Bg", "area_percent_of_strongest": "<1", "kinetic_energy_and_motion": "I 100%"}, {"frequency_cm-1": 63, "symmetry": "Bg", "area_percent_of_strongest": 38, "kinetic_energy_and_motion": "Ta 98%"}, {"frequency_cm-1": 70, "symmetry": "Bg", "area_percent_of_strongest": 21, "kinetic_energy_and_motion": "I 100%"}, {"frequency_cm-1": 81, "symmetry": "Ag", "area_percent_of_strongest": "<1", "kinetic_energy_and_motion": "I 65%, Ta 32%"}, {"frequency_cm-1": 104, "symmetry": "Ag", "area_percent_of_strongest": 8, "kinetic_energy_and_motion": "I 71%, Ta 25%"}, {"frequency_cm-1": 109, "symmetry": "Ag", "area_percent_of_strongest": 3, "kinetic_energy_and_motion": "I 96%"}, {"frequency_cm-1": 137, "symmetry": "Ag", "area_percent_of_strongest": 80, "kinetic_energy_and_motion": "I 83%, Ta 16%"}, {"frequency_cm-1": 157, "symmetry": "Ag", "area_percent_of_strongest": 49, "kinetic_energy_and_motion": "Ta 67%, I 28%"}, {"frequency_cm-1": 181, "symmetry": "Ag", "area_percent_of_strongest": 100, "kinetic_energy_and_motion": "Ta 53%, I 45%"}, {"frequency_cm-1": 228, "symmetry": "Ag", "area_percent_of_strongest": "<1", "kinetic_energy_and_motion": "O 88%"}, {"frequency_cm-1": 265, "symmetry": "Ag", "area_percent_of_strongest": 2, "kinetic_energy_and_motion": "O 93%"}, {"frequency_cm-1": 399, "symmetry": "Bg", "area_percent_of_strongest": 33, "kinetic_energy_and_motion": "O 98%; stretches Ta–O"}], "optical_modes_by_where_symmetry_allows_them": {"Raman": "8Ag + 4Bg", "infrared": "3Au + 6Bu"}, "mean_electronic_permittivity": 6.47}, "ground_state": {"method": "r²SCAN+rVV10", "program": "dft", "energy_above_hull_meV_per_atom": 0, "magnetic_order": "none"}, "notes_on_the_results": {"notes": ["The line at 137 cm⁻¹ is 80% as strong as the strongest, so a small error could make them change places.", "In the vibration at 181 cm⁻¹, with the largest move of an atom taken as 0.1 Å, the first-order changes of length include −0.09 to +0.14 Å for Ta–I (2.77 to 2.89 Å long, and changing most at 2.77).", "For the three strongest lines, the sites with at least 15% of the kinetic energy are: Ta (53%) and I2 (43%) in the Ag line at 181 cm⁻¹; I1 (46%), I2 (37%) and Ta (16%) in the Ag line at 137 cm⁻¹; Ta (67%) and I2 (28%) in the Ag line at 157 cm⁻¹. An element's sites are numbered in the structure's order.", "With a least direct gap of only 1.25 eV in r²SCAN+rVV10, the Raman strengths are rough, and in our test a gap of 1.2 eV gave ZnO the wrong strongest line. They grow fast as a gap narrows, so any error in the gap shows in them, and a laser of 2.33 eV that is near the real gap, or above it, gives other strengths, by resonance.", "A separate calculation of its harmonic spectrum, by frozen waves, found no imaginary mode at its own wavevectors."]}, "run_times": {"this_property": ["r²SCAN+rVV10 finite-difference Γ-point phonons with their ground state (8 atoms, 120 k-points): 68 s on 16 vCPUs (AMD EPYC).", "r²SCAN DFPT permittivity and Born charges with their ground state (8 atoms, 120 k-points, further k-points of its own for the field's response): 36 s on 16 vCPUs (AMD EPYC).", "r²SCAN DFPT Raman tensors and χ⁽²⁾ with their ground state (8 atoms, 108 k-points, 405-point k-mesh for the density and further k-points of its own for the field's response): 1.7 min on 16 vCPUs (AMD EPYC).", "Together these used 55 vCPU-minutes."]}}